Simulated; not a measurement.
{"formula": "MnWO4", "space_group": "P2/c", "property": "the gap and the moments in a hybrid functional", "method": {"name": "a hybrid functional, starting from the crystal as relaxed in r²SCAN+U (U = 1.7 eV on Mn and 3 eV on W)", "program": "dft", "settings": {"hybrid": "r2SCAN0"}, "run_in": "r²SCAN0", "as_run": ["The DFT code calculated the crystal as relaxed in r²SCAN+U, with no atom moved and in its magnetic order, in r²SCAN0, which has 25% exact exchange at every range, with the rest of exchange and correlation from r²SCAN."], "in_general": "Bands and any moments are made self-consistent in the hybrid from the ground state's magnetic order, with atoms held and without spin–orbit coupling. The less a crystal screens, the more exact exchange it needs. In our tests against 125 nonmagnetic solids' measured gaps, HSE06 was mostly nearer where PBE0 gave under 5 eV, which averaged 0.5 too wide. PBE0 was nearer above. Beyond 6.5 eV both fell short. The DFT code gives the levels and the moments, and our own scripts find the band edges among them."}, "notes": ["The DFT code calculated the crystal as relaxed in r²SCAN+U, with no atom moved and in its magnetic order, in r²SCAN0, which has 25% exact exchange at every range, with the rest of exchange and correlation from r²SCAN."], "structure": {"cell": {"a": 4.824, "b": 5.771, "c": 5, "beta": 91.1}, "sites": [["Mn", "2e", 0, 0.1816, 0.25], ["W", "2f", 0.5, 0.6799, 0.25], ["O", "4g", 0.2483, 0.1263, 0.6048], ["O", "4g", 0.2898, 0.3969, 0.0578]], "relaxed_in": "r²SCAN+U (U = 1.7 eV on Mn and 3 eV on W)", "starting_structure": "a measured one from the Crystallography Open Database"}, "values": {"band_gap_by_r²SCAN0_in_eV": 4.44}, "notes_on_the_results": {"notes": ["Band gap (r²SCAN0): 4.44 eV, indirect. The least direct gap is 4.55 eV. That is in the zone of the magnetic cell, which is twice as large as the crystal's primitive cell and folds its bands. r²SCAN+U's own gap is 2.58 eV, and its least direct gap is 2.68 eV.", "Moments in r²SCAN0: Mn 4.24 (4.18 before) μB, with a net moment of 0.00 μB per formula unit."]}, "run_times": {"this_calculation": ["r²SCAN0 single point with band energies (24 atoms, 24 k-points, bands at 8 k-points, spin-polarised): 3.3 min on 16 vCPUs (AMD EPYC)."]}}